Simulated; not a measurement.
{"formula": "PbIBr", "space_group": "Pnma", "property": "refractive index and optical absorption", "method": {"name": "r²SCAN+rVV10 by independent particles, moved to HSE06's gap, without excitons, local fields, phonons or spin–orbit coupling", "program": "dft", "known_error": "In our tests on 54 crystals with direct gaps over 1.2 eV, it missed the refractive index measured below the gap by 3% on average, while Abbe numbers were about a quarter too high, and absorption near the edge was often only half the measured."}, "notes": ["The onsets share the error of HSE06's gap. In our tests on ten halides of Tl or Pb, HSE06 without spin–orbit coupling missed the measured gap by 0.3 eV on average, either way.", "In our tests on five halides of Tl or Pb, HSE06's gap with the coupling was 0.4 to 1.0 eV narrower than the measured one.", "Coordinates of k are in the reciprocal axes of the conventional cell.", "The remaining notes are on the crystal's structure and ground state.", "Without spin–orbit coupling, the gap in r²SCAN+rVV10 of a halide of Tl or Pb is typically about 10% too narrow.", "With spin–orbit coupling a gap in r²SCAN+rVV10 is usually too narrow, so it needn't be nearer the real one than the gap without."], "caution": "Some of these results are doubtful; see the notes after them.", "structure": {"cell": {"a": 8.664, "b": 4.443, "c": 10.485}, "sites": [["Pb", "4c", 0.1639, 0.25, 0.1546], ["I", "4c", 0.0004, 0.25, 0.6708], ["Br", "4c", 0.3428, 0.25, 0.4464]], "relaxed_in": "r²SCAN+rVV10", "starting_structure": "a calculated one from the Materials Project"}, "values": {"refractive_index_at_long_wavelengths": 2.53, "electronic_permittivity": 6.42, "refractive_index_at_589_nm": 2.73, "refractive_index_at_589_nm_by_polarisation": {"along a": 2.7, "along b": 2.83, "along c": 2.65}, "birefringence_at_long_wavelengths": 0.129, "birefringence_at_589_nm": 0.173, "abbe_number": 10, "onset_of_direct_absorption_at_1_per_μm_eV": 3.45, "onset_above_band_gap_eV": 0.19, "onset_of_direct_absorption_at_10_per_μm_eV": 3.6, "direct_absorption_at_589_nm_per_μm": 0, "efficiency_of_an_ideal_solar_cell_0.5_μm_thick_by_direct_absorption_percent": 1.4}, "ground_state": {"method": "r²SCAN+rVV10", "program": "dft", "energy_above_hull_meV_per_atom": 0, "magnetic_order": "none"}, "notes_on_the_results": {"notes": ["Every transition is moved up by 0.45 eV, which makes the least direct gap 3.45 eV, as in HSE06. The band gap in HSE06 is 3.26 eV, and without phonons nothing is absorbed between the two.", "The transition across r²SCAN+rVV10's least direct gap, at a point near k = (0, 0, 0.39), is allowed: its Kane energy 2|p|²/m is 1.17 eV, as a mean over polarisations (0.01 along a, 0.00 along b and 3.5 along c). That is summed over the 2 transitions within about 0.03 eV of the lowest.", "The polarisations' onsets lie close together: their spread, from where one reaches 1 per μm to where all do, is 0.07 eV.", "Up to 10 eV, the mean ε₂, smoothed, has peaks of 15 at 4.6 eV and 4.5 at 8.9 eV.", "Spin–orbit coupling, which is left out, narrows the least direct gap by 0.80 eV, and may move the onsets by as much. The Abbe number would be lower, with the edge so near to blue light. A solar cell's efficiency could be far from this one."]}, "run_times": {"this_property": ["HSE06 single point with band energies (12 atoms, 45 k-points, bands at 12 k-points): 54 s on 16 vCPUs (AMD EPYC).", "r²SCAN+rVV10 single point with independent-particle optics, 2 runs (12 atoms, 40 k-points): 33 s (1 k-point for the optics, 29 empty bands) and 7.1 min (70 empty bands) on 4 vCPUs (AMD EPYC).", "Together these used 45 vCPU-minutes."]}}